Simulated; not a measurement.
{"formula": "Mn4ZnInC2", "space_group": "P-6m2", "property": "altermagnetism and spin splitting", "method": {"name": "r²SCAN", "program": "dft", "known_error": "Its classing of a given order agreed with a second analysis for all 137 antiferromagnets in our tests, and r²SCAN overstated the largest splitting by 40% in the one metal that we set against photoemission (Yang et al., arXiv:2405.12575)."}, "notes": ["The remaining notes are on the crystal's structure and ground state.", "r²SCAN can give a metal moments that are too large, or that the real one lacks, and can choose the wrong order."], "structure": {"cell": {"a": 2.95, "c": 12.952}, "sites": [["Mn", "2g", 0, 0, 0.3223], ["Mn", "2h", "1/3", "2/3", 0.1618], ["Zn", "1a", 0, 0, 0], ["In", "1d", "1/3", "2/3", 0.5], ["C", "2i", "2/3", "1/3", 0.2417]], "relaxed_in": "r²SCAN", "starting_structure": "a calculated one from the Open Quantum Materials Database"}, "values": {"is_altermagnet": true, "largest_spin_moment_within_a_sphere_μB": 2.59, "wave_type": "g", "mean_splitting_in_the_top_1_eV_of_filled_states_eV": 0.022, "mean_splitting_in_the_bottom_1_eV_of_empty_states_eV": 0.024, "largest_splitting_in_those_filled_states_eV": 0.236, "largest_spin_polarisation_of_a_current_percent": 0, "is_clearly_below_other_sorts_of_order": true, "best_other_order_less_best_altermagnet_meV_per_magnetic_atom": 8.2}, "ground_state": {"method": "r²SCAN", "program": "dft", "energy_above_hull_meV_per_atom": 39, "magnetic_order": "antiferromagnetic"}, "notes_on_the_results": {"notes": ["In the calculated order, spins are parallel out to 3.99 Å, and opposed in all of the Mn2–Mn2 pairs at 4.19 Å and in all of the Mn1–Mn1 pairs at 4.60 Å. An element's sites are numbered as they come in the structure. The real crystal's pattern can be another.", "It is an altermagnet, of g-wave type. No translation or inversion takes one spin's atoms to the other's, but a sixfold rotoinversion does. So the two spins' bands are split, with a sign that changes across four surfaces through Γ. Of the orders that were searched, the best that isn't an altermagnet lies 8.2 meV per Mn higher. That compares the best order of each sort on the structure and k-points of the search's rougher runs, and so leaves out what each gains by relaxing. The two oppose about the same shares of the near pairs of spins, so a list of orders by those shares may show them as one. An order that alternates from cell to cell is no altermagnet. For each of the 3 distinct ways to double the cell, the one that is most like this order was also run, with no atom moved from this order's own relaxed structure. The lowest of those, which alternates across the (001) planes, lies 11 meV per Mn higher. The energy that is given for the best other order counts the lowest of the doubled cells too.", "The splittings leave out spin–orbit coupling, and are between each band and the same band of the other spin at its k-point. A mean splitting is over a mesh of 1,009 k-points that is skewed to keep off the planes where symmetry allows no splitting. The largest splitting found in the top 1 eV of the filled states is 0.24 eV, between −1.21 and −0.97 eV from the Fermi level, at a point near k = (0.3, 0.17, 0.22). Bands are paired in order of energy, which understates a splitting where they cross. By its symmetry, a current is unpolarised in every direction. Here k is in the reciprocal axes of the conventional cell."]}, "run_times": {"this_property": ["r²SCAN single point with band energies (8 atoms, 1,156 k-points, bands at 504 k-points, spin-polarised): 23 s on 16 vCPUs (AMD EPYC).", "r²SCAN single point (8 atoms, 784 k-points, spin-polarised): 50 s on 4 vCPUs (Intel Xeon).", "r²SCAN single point, 3 runs (16 atoms, 392 k-points, spin-polarised): 13 to 17 s each on 16 vCPUs, summing to 44 s.", "Together these used 21 vCPU-minutes."]}}